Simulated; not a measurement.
{"formula": "Hf2Cu2Sn", "space_group": "Cmmm", "property": "relaxed structure and formation energy", "method": {"name": "r²SCAN", "program": "dft", "known_error": "On alloys and other crystals with few anions or none in our tests, it missed measured formation enthalpies by 0.05 eV per atom and volumes by 1.5% on average. Its competing phases and elements may have used any of our builds. Put on one zero, their energies agreed within 0.13 meV per atom in nine of ten, but about one magnetic run in fifty ended in another state."}, "notes": ["A learned potential took the relaxation's first steps, and DFT finished it. No distortion of lower symmetry was looked for, except any that an order of spins or orbitals brings, so the crystal may be unstable against one.", "The values with spin–orbit coupling rest on a further run, with no atom moved. All the others leave it out.", "The hull is built from a list of measured and predicted phases of these elements, in the same method. Most of those were relaxed by a learned potential and then loosely by DFT, which in a few left the potential's cell as it was.", "In our tests the cohesive energies of 22 transition metals missed by 0.4 eV per atom on average, and a compound carries its elements' errors in proportion.", "The states at the Fermi level are averaged over about 0.1 eV.", "The formation energy is relative to hcp Hf, fcc Cu and grey Sn.", "r²SCAN puts grey tin, the reference for Sn, about 0.1 eV per atom too far below white tin, the metal (against the real difference in Mehl et al., arXiv:2010.07168). So a metal's formation energy can be about 0.1 eV too high for each Sn atom, as our fit to measured intermetallics also finds, with a wide scatter. That changes its energy above the hull only where elemental Sn is a competing phase."], "values": {"formation_energy_eV_per_atom": -0.262, "energy_above_hull_meV_per_atom": 52, "cohesive_energy_eV_per_atom": 5.02, "band_gap_eV": 0.0, "states_at_fermi_level_per_eV_per_atom": 0.72, "unenhanced_sommerfeld_coefficient_mJ_per_K2_per_mol_of_atoms": 1.7, "density_g_per_cm3": 11.42, "volume_Å3_per_atom": 17.53, "magnetic_order": "none", "formation_energy_with_spin_orbit_eV_per_atom": -0.262, "band_gap_with_spin_orbit_eV": 0.0, "states_at_fermi_level_with_spin_orbit_per_eV_per_atom": 0.73, "dimensions_of_bonding": 3, "is_polar": false, "nearest_neighbours_Å": {"Cu–Cu": 2.46, "Cu–Sn": 2.61, "Hf–Cu": 2.72}, "neighbours": {"Hf": "6 Cu (2 at 2.72 and 4 at 2.79 Å), 4 Sn at 3.15 Å and 3 Hf (2 at 3.22 and 1 at 3.43 Å)", "Cu": "2 Cu at 2.46 Å, 1 Sn at 2.61 Å and 6 Hf (2 at 2.72 and 4 at 2.79 Å)", "Sn": "2 Cu at 2.61 Å (180° apart), 8 Hf at 3.15 Å and 2 Sn at 3.22 Å [cuboctahedron]"}, "lowest_mixture_of_other_formulas": [{"formula": "Hf2Cu7", "space_group": "C2/m", "share_of_atoms": 0.467, "formation_energy_eV_per_atom": -0.168, "structure_is_by_analogy": true}, {"formula": "Hf10CuSn7", "space_group": "P-31m", "share_of_atoms": 0.4, "formation_energy_eV_per_atom": -0.442, "structure_is_from": "the Materials Project"}, {"formula": "Hf5CuSn3", "space_group": "P6_3/mcm", "share_of_atoms": 0.133, "formation_energy_eV_per_atom": -0.419, "structure_is_from": "the Materials Project"}], "energy_above_that_mixture_meV_per_atom": 49}, "structure": {"cell": {"a": 4.179, "b": 13.043, "c": 3.217}, "sites": [["Hf", "4i", 0, 0.1315, 0], ["Cu", "4j", 0, 0.2998, 0.5], ["Sn", "2c", 0.5, 0, 0.5]], "relaxed_in": "r²SCAN", "before_relaxation": {"source": "a calculated one from the Alexandria database", "space_group": "Cmmm", "cell": {"a": 4.244, "b": 13.193, "c": 3.19}, "sites": [["Hf", "4i", 0, 0.1298, 0], ["Cu", "4j", 0, 0.2992, 0.5], ["Sn", "2c", 0.5, 0, 0.5]]}}, "notes_on_the_results": {"notes": ["The crystal lies 52 meV per atom above another structure of this formula, one from Alexandria in space group P4/mbm. That structure has a formation energy of −0.315 eV per atom and 17.6 Å³ per atom, and is listed with 10 atoms in its primitive cell. On its own mesh of k-points, that structure's gap is zero in r²SCAN.", "No lower state came from starting with parallel or opposed spins. The relaxation ended with a net 0.11 μB in its cell of 5 atoms, which counts as only a trace, so the final run had no spin."]}, "run_times": {"relaxation_and_ground_state": ["The learned potential PET-MAD, first guess at the structure, which DFT may not use (5 atoms): 16 s on 4 vCPUs (AMD EPYC).", "r²SCAN single point, 10 runs: from 7 s (5 atoms, 384 k-points, light settings) to 45 s (10 atoms, 192 k-points, spin-polarised, light settings) on 4 vCPUs, summing to 3.8 min.", "r²SCAN single point (10 atoms, 192 k-points, spin-polarised, light settings): 20 s on 16 vCPUs (Intel Xeon).", "r²SCAN relaxation, 2 runs (5 atoms, 432 k-points, spin-polarised, 5 steps): 15 to 21 s each on 16 vCPUs.", "r²SCAN single point with band energies (5 atoms, 480 k-points, bands at 415 k-points): 40 s on 4 vCPUs (Intel Xeon).", "r²SCAN single point with density of states (5 atoms, 256 k-points, 2,048-point k-mesh for the density of states): 23 s on 4 vCPUs (Intel Xeon).", "r²SCAN+SOC single point with density of states (5 atoms, 256 k-points, 2,048-point k-mesh for the density of states): 21 s on 16 vCPUs (AMD EPYC).", "Together these used 41 vCPU-minutes."]}}